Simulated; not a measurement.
{"formula": "CaInF5", "space_group": "C2/c", "property": "Seebeck coefficient against doping and temperature", "of": {"carriers": "holes"}, "method": {"name": "Boltzmann equation at a constant relaxation time, on r²SCAN's bands with spin–orbit coupling", "program": "The DFT code and BoltzTraP2 26.3.1", "known_error": "In our only tests with gaps over 1 eV in r²SCAN, on three oxides and TiCoSb, whose gaps reach 2.2 eV, it fell short of all 14 measured coefficients, typically by a third."}, "notes": ["BoltzTraP2 interpolated the bands from 108 k-points that symmetry leaves distinct, and misses further points near the edges by about 1 meV.", "Each mass is that of one parabolic band with as many holes and the same conductivity or Seebeck coefficient.", "The values without an axis are for grains of all orientations side by side. In so low a symmetry the axes are the conductivity's principal ones, which are found anew at each doping and temperature.", "While one sign of carrier conducts, the coefficient depends on how the relaxation time changes with energy, and not on its length. The second set of values has scattering in proportion to the density of states, which in doped crystals missed measurements by more, nearly always falling short, and sometimes had the wrong sign.", "Doping only moves the Fermi level in the static crystal's bands, which is crude at 10²¹ per cm³. Phonon drag and polarons are left out, and whether the crystal can be so doped or so heated isn't calculated.", "The remaining notes are on the crystal's structure and ground state.", "The gap of a halide in r²SCAN is typically 25 to 35% too narrow, by our tests."], "caution": "Some of these results are doubtful; see the notes after them.", "structure": {"cell": {"a": 9.325, "b": 6.735, "c": 7.945, "beta": 115.2}, "sites": [["Ca", "4e", 0, 0.4613, 0.25], ["In", "4a", 0, 0, 0], ["F", "4e", 0, 0.1044, 0.25], ["F", "8f", 0.0122, 0.3052, 0.9661], ["F", "8f", 0.2397, 0.025, 0.6255]], "relaxed_in": "r²SCAN", "starting_structure": "a calculated one, made by putting other elements into a structure from the Materials Project or the Crystallography Open Database and relaxing it with the learned potential PET-OMat"}, "values": {"net_doping_per_cm3": [1e+18, 1e+19, 1e+20, 1e+21], "seebeck_coefficient_microvolt_per_K": {"300 K": [749, 551, 354, 171], "600 K": [825, 627, 429, 233], "900 K": [868, 670, 472, 275]}, "seebeck_coefficient_with_scattering_by_density_of_states_microvolt_per_K": {"300 K": [666, 467, 272, 102], "600 K": [770, 572, 374, 182], "900 K": [823, 625, 427, 231]}, "seebeck_coefficient_by_axis_microvolt_per_K": {"best conducting": {"300 K": [756, 558, 362, 179], "600 K": [825, 627, 428, 231], "900 K": [861, 663, 465, 266]}, "second": {"300 K": [740, 542, 346, 164], "600 K": [825, 627, 429, 234], "900 K": [876, 678, 480, 284]}, "third": {"300 K": [732, 533, 336, 149], "600 K": [826, 628, 431, 239], "900 K": [886, 689, 491, 296]}}, "conductivity_over_relaxation_time_1e18_per_ohm_m_s": {"300 K": [0.0037, 0.037, 0.37, 3.2], "600 K": [0.0023, 0.023, 0.23, 2.1], "900 K": [0.0015, 0.015, 0.15, 1.5]}, "conductivity_over_relaxation_time_by_axis_1e18_per_ohm_m_s": {"best conducting": {"300 K": [0.0066, 0.066, 0.65, 5.8], "600 K": [0.0041, 0.041, 0.41, 3.9], "900 K": [0.0028, 0.028, 0.27, 2.6]}, "second": {"300 K": [0.0035, 0.035, 0.34, 2.9], "600 K": [0.002, 0.02, 0.2, 1.9], "900 K": [0.0014, 0.014, 0.14, 1.3]}, "third": {"300 K": [0.0011, 0.011, 0.11, 0.88], "600 K": [0.00063, 0.0063, 0.062, 0.56], "900 K": [0.00045, 0.0045, 0.044, 0.42]}}, "fermi_level_below_the_valence_band_top_eV": {"300 K": [-0.16, -0.1, -0.04, 0.03], "600 K": [-0.39, -0.27, -0.15, -0.03], "900 K": [-0.65, -0.47, -0.29, -0.11]}, "conductivity_mass_in_electron_masses": {"300 K": [7.5, 7.6, 7.7, 8.8], "600 K": [12, 12, 13, 13], "900 K": [18, 18, 18, 19]}, "seebeck_mass_in_electron_masses": {"300 K": [7.2, 7.2, 7.3, 7.5], "600 K": [6.5, 6.5, 6.5, 6.3], "900 K": [6.1, 6.1, 6.1, 6.0]}, "highest_power_factor_over_relaxation_time_1e10_W_per_m_K2_s": {"300 K": 9.4, "600 K": 11, "900 K": 11}, "doping_at_that_power_factor_per_cm3": {"300 K": 1e+21, "600 K": 1e+21, "900 K": 1e+21}, "seebeck_coefficient_at_that_power_factor_microvolt_per_K": {"300 K": 171, "600 K": 233, "900 K": 275}, "gap_of_these_bands_eV": 5.95}, "ground_state": {"method": "r²SCAN", "program": "dft", "energy_above_hull_meV_per_atom": 32, "magnetic_order": "none"}, "notes_on_the_results": {"notes": ["The holes are so heavy that they may hop rather than move in bands, which the calculation assumes.", "The bands have a gap of 5.95 eV, against a gap of 5.95 eV without spin–orbit coupling.", "Within 0.3 eV of their top, the valence bands have maxima at Γ (one valley), at the zone-boundary point k = (0, 0, 0.5) (one valley, 0.07 eV lower), at a point near k = (0, 0.5, 0) (2 valleys, 0.19 eV lower), at a point near k = (0.42, 0, 0.07) (2 valleys, 0.22 eV lower) and further off at other points. Here k is in the reciprocal axes of the conventional cell. Valleys with a barrier of under 15 meV between them count as one.", "The highest power factor is sought among the dopings of 10¹⁷ to 10²¹ per cm³ that give the coefficient the carriers' own sign, and leave the Fermi level within 0.5 eV of the gap. At 300, 600 and 900 K it is still rising at one of those limits."]}, "run_times": {"this_property": ["r²SCAN+SOC single point with band energies, 3 runs (14 atoms, 48 k-points): from 11 s (bands at 5 k-points) to 20 s (bands at 70 k-points) on 16 vCPUs (AMD EPYC), summing to 50 s.", "BoltzTraP2, band interpolation and Boltzmann transport (14 atoms, 19 bands, 108 irreducible k-points): 13 s on 4 vCPUs (AMD EPYC).", "BoltzTraP2, band interpolation and search for valleys (14 atoms, 19 bands, 108 irreducible k-points): 4 s on 4 vCPUs (AMD EPYC).", "Together these used 14 vCPU-minutes."]}}